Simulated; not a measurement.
{"formula": "YRhPt", "space_group": "Imma", "property": "Bader charges", "method": {"name": "r²SCAN, with Bader's analysis of the density", "program": "our DFT code", "known_error": "In our tests on over 100 crystals, our DFT code's and VASP's mean charges of an element differed by 0.01 e in the median, and by about 0.3 e at most, in perchlorates, where our DFT code's match a calculation with all the electrons."}, "notes": ["A Bader charge is not an oxidation state: in a salt it's usually smaller, and in an alloy it also counts how the atoms share the space.", "Our own script averages the atoms' charges, and gives any maximum of the density on a bond between two like atoms of a non-metal or metalloid to those atoms.", "Electrons between the atoms, as in an electride, count as an atom's unless the density has a maximum there.", "The values leave out spin–orbit coupling."], "structure": {"cell": {"a": 5.341, "b": 5.358, "c": 7.581}, "sites": [["Y", "4e", 0, 0.25, 0.6241], ["Rh", "4c", 0.25, 0.25, 0.25], ["Pt", "4a", 0, 0, 0]], "relaxed_in": "r²SCAN", "starting_structure": "a calculated one from the Open Quantum Materials Database"}, "values": {"mean_charges_e": {"Y": 1.71, "Rh": -0.67, "Pt": -1.04}, "mean_basin_volumes_Å3": {"Y": 14.6, "Rh": 18.7, "Pt": 21.0}}, "ground_state": {"method": "r²SCAN", "program": "our DFT code", "energy_above_hull_meV_per_atom": 11, "magnetic_order": "none"}, "run_times": {"this_property": ["Our DFT code, r²SCAN single point with Bader charges (6 atoms, 9×9×9 k-mesh): 20 s on 4 vCPUs (AMD EPYC)."]}}